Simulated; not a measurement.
{"formula": "La2ZnHfO6", "space_group": "R-3", "property": "refractive index and optical absorption", "method": {"name": "r²SCAN by independent particles, moved to HSE06's gap, without excitons, local fields, phonons or spin–orbit coupling", "program": "dft", "known_error": "In our tests on 54 crystals with direct gaps over 1.2 eV, it missed the refractive index measured below the gap by 3% on average, while Abbe numbers were about a quarter too high, and absorption near the edge was often only half the measured."}, "notes": ["r²SCAN misplaces the f levels of La, so the transitions from or to them are unreliable.", "Coordinates of k are in the reciprocal axes of the conventional cell.", "The remaining notes are on the crystal's structure and ground state.", "The gap in r²SCAN is typically 20 to 30% too narrow, by our tests."], "values": {"refractive_index_at_long_wavelengths": 2.04, "electronic_permittivity": 4.15, "refractive_index_at_589_nm": 2.07, "refractive_index_at_589_nm_by_polarisation": {"across c": 2.1, "along c": 2.01}, "birefringence_at_long_wavelengths": 0.083, "birefringence_at_589_nm": 0.087, "abbe_number": 46, "onset_of_direct_absorption_at_1_per_μm_eV": 6.03, "onset_above_band_gap_eV": 0.06, "onset_of_direct_absorption_at_10_per_μm_eV": 6.42, "direct_absorption_at_589_nm_per_μm": 0, "efficiency_of_an_ideal_solar_cell_0.5_μm_thick_by_direct_absorption_percent": 0.0}, "structure": {"cell": {"a": 5.762, "c": 13.77}, "sites": [["La", "6c", 0, 0, 0.2475], ["Zn", "3a", 0, 0, 0], ["Hf", "3b", 0, 0, 0.5], ["O", "18f", 0.0039, 0.4127, 0.2495]], "relaxed_in": "r²SCAN", "starting_structure": "a calculated one from the Alexandria database"}, "ground_state": {"method": "r²SCAN", "program": "dft", "energy_above_hull_meV_per_atom": 50, "magnetic_order": "none"}, "notes_on_the_results": {"notes": ["Every transition is moved up by 1.55 eV, which makes the least direct gap 5.98 eV, as in HSE06. The band gap in HSE06 is 5.96 eV, and without phonons nothing is absorbed between the two.", "The transition across r²SCAN's least direct gap, at the zone-boundary point k = (0.5, 0, 0.5), is weak: its Kane energy 2|p|²/m is 0.23 eV, as a mean over polarisations (0.16 across c and 0.36 along c). The first transition at that point whose mean Kane energy is 1 eV or more lies 1.31 eV higher.", "The polarisations' onsets lie close together: their spread, from where one reaches 1 per μm to where all do, is 0.08 eV.", "Up to 13 eV, the mean ε₂, smoothed by 0.1 eV, has peaks of 5.2 at 7.7 eV and 7.8 at 9.0 eV.", "The onsets share the error of HSE06's gap. In our tests on crystals other than halides to which it gave 4 to 6 eV, HSE06 missed 14 measured band gaps by 0.4 eV on average, nearly always too narrow, and 28 edges of absorption by as much, either way."]}, "run_times": {"this_property": ["HSE06 single point with band energies (10 atoms, 50 k-points, bands at 2 k-points): 12 s on 16 vCPUs (AMD EPYC).", "r²SCAN single point with independent-particle optics, 2 runs (10 atoms, 5×5×5 k-mesh): 12 s (1 k-point for the optics, 47 empty bands) and 2.5 min (59 empty bands, k·p interpolation between the k-points) on 4 vCPUs (AMD EPYC).", "Together these used 14 vCPU-minutes."]}}